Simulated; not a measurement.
{"material": "amorphous SiO₂/largely crystalline HfO₂ with an oxide layer of 75% Zr and 25% Sr", "family": "dipole layers between amorphous silica and largely crystalline hafnia", "design": {"dopant": "Sr", "codopant": "Zr", "share": 75}, "added_cations_1e14_per_cm2": {"Sr": 1.81, "Zr": 5.44}, "method": "Learned potentials made this structure. NEP89 quenched the two films, and PET-MAD relaxed them, and then, with every mass set to 25 u, melted the middle of the stack at 5000 K, held it at 3200 K for 4.5 ps, cooled it to 1400 K in 9 ps and then to 100 K, and relaxed it. r²SCAN at 500 eV (PAW, Γ point, dipole correction) then relaxed it for up to 12 steps, towards 0.12 eV/Å. Atoms tagged 0 stayed where the potentials put them, and those tagged 2 moved as one body. The undoped stacks' and crystalline oxides' values were calculated beforehand in the DFT code, with the same PAW files. A threshold shift is the vacuum step of a blank, which is the same stack with a layer of HfO₂, less this stack's.", "check_against_measurements": "This method missed its check: for six elements, differences between mean shifts were 0.32 V off, where 0.25 was allowed and predicting no change gives 0.44. That supports a large change's direction, and not its size. The other quantities are unchecked. Measured with Sr alone, in other stacks: the most negative of five caps of unknown dose (Kirsch et al., Applied Physics Letters, 2008), whose shifts were 0.25 to 0.6 V in size (Sivasubramani et al., VLSI Symposium 2007). No measured shift was compared for Zr.", "limits": "There is no silicon channel, gate metal or fixed charge, and the layer was put at the interface by hand. The potentials have no explicit long-range electrostatics. PET-MAD's energies favour large dipoles more than r²SCAN's do, so it probably exaggerates differences between layers. The slab's free faces can set its gap. The melt's height is fixed by an assumed volume for each oxide, which the added thickness mostly repeats.", "note": "This is one small glass. Its step scatters from glass to glass by 0.6 to 1.2 V, depending on the layer, so only the mean of many is a prediction. A state's shares are as the DFT code divides it among the atoms, and another division would give other shares.", "zero_of_the_shifts": "The blank only adds HfO₂ to HfO₂, which should shift nothing, yet its vacuum step lies 0.26 ± 0.05 V from that of the stack with no layer, for an unknown cause. So the zero of these shifts is unsure by about that much, and those from the blank were mostly more negative than the measured ones.", "threshold_shift_of_all_cells_V": {"mean": -0.429, "standard_error": 0.064, "cells": 127, "mean_from_the_stack_with_no_layer": -0.161}, "r2SCAN": {"vacuum_step_hafnia_less_silica_eV": -1.05, "slab_gap_eV": 4.236, "highest_filled_state_shares": {"Si": 0.0, "O": 0.94, "Hf": 0.06, "Zr": 0.0, "Sr": 0.0}, "lowest_empty_state_shares": {"Si": 0.0, "O": 0.42, "Hf": 0.51, "Zr": 0.07, "Sr": 0.0}, "threshold_shift_V": -0.971, "largest_force_left_eV_per_angstrom": 0.08, "dopants": {"Sr": {"effective_coordination_number": 5.73, "oxygen_bond_angstrom": 2.602, "share_of_its_oxygens_on_Si": 0.85, "share_of_its_oxygens_on_Hf": 0.0}, "Zr": {"effective_coordination_number": 4.61, "oxygen_bond_angstrom": 2.034, "share_of_its_oxygens_on_Si": 0.52, "share_of_its_oxygens_on_Hf": 0.3}}, "Si_O_Si_bridges": 40, "oxygens_on_one_Si": 16, "O_O_bonds": 0}, "structure_from_the_learned_potentials": {"cell_angstrom": [10.5, 10.5, 29.0], "elements": "Si O O Si O O Si O O O O O O O O O O O Si Si O Si O O O O Si Si O O Si O O Si Si O Si O Si Si O O O O Si Si O O O O O O O Si Si O O O Si Si Si O O Si O O O Si O O O Si O Hf Hf O Hf O O O Hf O O Hf O O O O O O Hf Hf Hf O O O O Hf O Hf Hf O O Hf Hf O O Hf O Hf Hf O Hf O Hf O Hf O O O O O Hf O O Hf O O O Hf O O O O O O O O O O O Hf O Hf O O Zr O Sr Zr Zr O O O Sr O Zr O O O Zr Zr O O O O", "tags": "1101100101110010011011110110010001000101000001111001001000110110100010101112221221122122211212112222111212211222211211112211221211212112212211121111111111111111111111", "positions_angstrom": [[2.664, 10.408, 10.776], [3.474, 6.636, 9.776], [6.627, 9.704, 5.356], [1.365, 2.343, 16.651], [9.341, 5.868, 11.597], [6.718, 4.893, 7.55], [4.509, 2.993, 8.263], [5.881, 2.965, 9.198], [7.6, 8.615, 7.648], [5.281, 5.736, 17.981], [5.327, 6.755, 11.737], [3.76, 0.458, 11.854], [5.556, 5.339, 5.212], [1.045, 4.351, 5.873], [3.733, 9.697, 9.764], [8.348, 3.036, 8.213], [1.243, 9.675, 5.487], [7.594, 4.915, 10.004], [2.6, 3.877, 12.389], [0.204, 8.68, 6.263], [2.831, 7.269, 12.233], [5.329, 0.041, 12.27], [1.618, 9.468, 11.632], [9.212, 6.967, 9.078], [4.457, 6.346, 7.332], [9.375, 4.136, 13.862], [3.834, 6.372, 11.33], [7.862, 9.688, 6.433], [9.864, 2.401, 6.176], [1.764, 3.282, 11.121], [4.021, 10.445, 8.372], [7.293, 3.114, 5.765], [2.915, 6.08, 5.239], [0.914, 2.478, 9.892], [3.371, 5.82, 8.395], [4.822, 3.277, 6.683], [7.117, 3.914, 8.793], [5.854, 1.39, 12.962], [1.555, 5.878, 6.129], [8.412, 6.334, 10.372], [3.652, 4.265, 8.812], [3.831, 10.454, 5.252], [1.917, 5.953, 7.71], [3.85, 1.557, 8.462], [6.113, 4.17, 6.211], [1.812, 8.336, 12.849], [7.517, 7.62, 10.855], [3.303, 2.823, 13.448], [1.736, 1.015, 10.046], [1.891, 1.73, 6.105], [5.171, 9.845, 7.391], [9.953, 2.363, 10.472], [8.015, 0.734, 6.921], [0.844, 2.901, 6.61], [8.718, 10.109, 13.909], [9.223, 9.119, 5.755], [2.683, 10.059, 7.537], [0.941, 3.118, 8.223], [9.148, 8.52, 8.556], [7.81, 9.22, 11.028], [2.395, 0.167, 6.05], [1.75, 4.814, 13.446], [7.483, 3.874, 19.682], [8.362, 2.306, 6.742], [8.843, 9.548, 9.79], [4.749, 7.971, 5.333], [0.517, 7.113, 5.872], [4.431, 6.442, 5.718], [6.449, 10.142, 11.061], [0.293, 8.938, 7.87], [0.493, 7.555, 13.431], [5.069, 9.499, 5.792], [8.796, 1.216, 13.649], [6.16, 2.172, 19.696], [6.789, 10.09, 16.49], [3.706, 9.193, 21.968], [4.824, 7.445, 22.257], [6.189, 0.442, 23.729], [0.248, 9.232, 17.765], [3.705, 5.698, 21.968], [4.821, 0.444, 22.254], [0.079, 5.771, 18.235], [4.49, 6.322, 14.525], [7.487, 9.187, 23.358], [3.706, 2.196, 21.966], [8.041, 6.215, 18.736], [8.957, 5.691, 21.969], [6.233, 2.188, 21.771], [8.631, 0.438, 23.78], [4.994, 4.036, 20.071], [9.399, 7.56, 18.034], [2.239, 9.192, 23.362], [1.476, 5.683, 19.634], [3.382, 3.946, 23.781], [7.47, 9.452, 14.77], [10.361, 0.394, 20.035], [8.631, 3.936, 23.778], [4.821, 3.946, 22.254], [8.636, 7.44, 23.786], [7.484, 2.187, 23.355], [1.356, 9.179, 19.62], [5.244, 9.214, 17.591], [2.416, 0.566, 19.574], [2.236, 2.194, 23.357], [4.053, 7.522, 18.495], [0.94, 3.944, 23.73], [8.958, 9.187, 21.968], [9.268, 0.4, 18.214], [2.466, 7.48, 19.983], [10.075, 7.439, 22.26], [10.071, 3.939, 22.255], [0.987, 9.182, 21.777], [7.486, 5.688, 23.358], [1.999, 6.844, 15.777], [3.958, 0.352, 18.116], [3.388, 7.446, 23.788], [1.252, 2.159, 19.775], [5.342, 0.882, 15.971], [10.343, 7.684, 19.95], [4.844, 2.297, 18.144], [6.235, 9.186, 21.773], [6.194, 7.44, 23.731], [3.926, 4.12, 17.926], [10.395, 3.88, 20.125], [6.19, 3.942, 23.729], [2.236, 5.694, 23.36], [4.986, 0.541, 20.0], [0.983, 2.188, 21.773], [2.397, 3.758, 19.419], [9.09, 4.407, 18.625], [6.234, 5.689, 21.772], [5.24, 9.241, 13.212], [0.984, 5.688, 21.775], [0.285, 2.056, 17.95], [2.542, 1.238, 16.84], [3.382, 0.445, 23.779], [8.956, 2.187, 21.965], [2.806, 9.09, 18.097], [0.945, 7.439, 23.736], [0.94, 0.444, 23.73], [7.758, 1.203, 19.099], [6.319, 5.612, 19.686], [5.165, 7.3, 20.104], [10.072, 0.438, 22.255], [10.127, 9.808, 14.64], [7.668, 6.662, 13.826], [9.492, 6.083, 13.587], [2.019, 3.831, 16.705], [1.284, 0.984, 13.501], [8.789, 2.724, 15.211], [5.811, 7.344, 13.536], [8.327, 0.967, 16.48], [6.9, 3.165, 14.626], [8.609, 9.425, 12.423], [8.192, 2.868, 11.903], [0.415, 2.162, 15.372], [5.137, 2.408, 14.662], [4.368, 3.951, 15.915], [8.771, 3.774, 16.871], [3.733, 4.807, 11.713], [2.875, 5.249, 15.088], [0.838, 8.439, 15.626], [2.21, 9.213, 14.157], [2.86, 5.908, 18.145], [9.74, 7.288, 16.05], [8.135, 9.189, 17.88]]}, "structure_after_r2SCAN": {"cell_angstrom": [10.5, 10.5, 29.0], "elements": "Si O O Si O O Si O O O O O O O O O O O Si Si O Si O O O O Si Si O O Si O O Si Si O Si O Si Si O O O O Si Si O O O O O O O Si Si O O O Si Si Si O O Si O O O Si O O O Si O Hf Hf O Hf O O O Hf O O Hf O O O O O O Hf Hf Hf O O O O Hf O Hf Hf O O Hf Hf O O Hf O Hf Hf O Hf O Hf O Hf O O O O O Hf O O Hf O O O Hf O O O O O O O O O O O Hf O Hf O O Zr O Sr Zr Zr O O O Sr O Zr O O O Zr Zr O O O O", "tags": "1101100101110010011011110110010001000101000001111001001000110110100010101112221221122122211212112222111212211222211211112211221211212112212211121111111111111111111111", "positions_angstrom": [[2.648, 10.422, 10.689], [3.495, 6.663, 9.755], [6.627, 9.704, 5.356], [1.402, 2.546, 16.338], [9.396, 6.026, 11.483], [6.718, 4.893, 7.55], [4.509, 2.993, 8.263], [5.881, 2.969, 9.203], [7.6, 8.615, 7.648], [5.386, 5.946, 17.682], [5.38, 6.725, 11.722], [3.727, 0.494, 11.759], [5.556, 5.339, 5.212], [1.045, 4.351, 5.873], [3.734, 9.668, 9.733], [8.348, 3.036, 8.213], [1.243, 9.675, 5.487], [7.601, 4.933, 9.986], [2.548, 3.942, 12.318], [0.204, 8.68, 6.263], [2.904, 7.352, 12.202], [5.299, 0.097, 12.157], [1.577, 9.457, 11.448], [9.213, 6.964, 8.983], [4.457, 6.346, 7.332], [9.319, 4.158, 13.567], [3.874, 6.414, 11.308], [7.862, 9.688, 6.433], [9.864, 2.401, 6.176], [1.703, 3.35, 11.056], [4.021, 10.445, 8.372], [7.293, 3.114, 5.765], [2.915, 6.08, 5.239], [0.875, 2.501, 9.858], [3.371, 5.82, 8.395], [4.822, 3.277, 6.683], [7.117, 3.914, 8.793], [5.806, 1.463, 12.828], [1.555, 5.878, 6.129], [8.403, 6.383, 10.29], [3.652, 4.265, 8.812], [3.831, 10.454, 5.252], [1.917, 5.953, 7.71], [3.85, 1.557, 8.462], [6.113, 4.17, 6.211], [1.823, 8.417, 12.717], [7.454, 7.659, 10.697], [3.219, 2.839, 13.323], [1.735, 1.061, 9.999], [1.891, 1.73, 6.105], [5.171, 9.845, 7.391], [9.932, 2.319, 10.469], [8.015, 0.734, 6.921], [0.844, 2.901, 6.61], [8.689, 10.17, 13.727], [9.223, 9.119, 5.755], [2.683, 10.059, 7.537], [0.941, 3.118, 8.223], [9.156, 8.527, 8.516], [7.76, 9.254, 10.896], [2.395, 0.167, 6.05], [1.717, 4.927, 13.346], [7.592, 4.124, 19.367], [8.362, 2.306, 6.742], [8.847, 9.583, 9.713], [4.749, 7.971, 5.333], [0.517, 7.113, 5.872], [4.431, 6.442, 5.718], [6.417, 10.204, 10.934], [0.293, 8.938, 7.87], [0.515, 7.645, 13.29], [5.069, 9.499, 5.792], [8.721, 1.27, 13.448], [6.29, 2.42, 19.398], [6.865, 10.199, 16.318], [3.853, 9.448, 21.656], [4.971, 7.7, 21.945], [6.336, 0.697, 23.417], [0.34, 9.468, 17.504], [3.852, 5.953, 21.656], [4.968, 0.699, 21.942], [0.171, 6.014, 17.958], [4.537, 6.525, 14.514], [7.634, 9.442, 23.046], [3.853, 2.451, 21.654], [8.135, 6.435, 18.437], [9.104, 5.946, 21.657], [6.38, 2.443, 21.459], [8.778, 0.693, 23.468], [5.112, 4.277, 19.766], [9.484, 7.789, 17.822], [2.386, 9.447, 23.05], [1.581, 5.909, 19.325], [3.529, 4.201, 23.469], [7.468, 9.492, 14.608], [10.502, 0.63, 19.75], [8.778, 4.191, 23.466], [4.968, 4.202, 21.942], [8.783, 7.695, 23.474], [7.631, 2.442, 23.043], [1.493, 9.433, 19.32], [5.355, 9.321, 17.377], [2.549, 0.814, 19.266], [2.383, 2.449, 23.045], [4.144, 7.731, 18.188], [1.087, 4.199, 23.418], [9.105, 9.442, 21.656], [9.369, 0.625, 17.968], [2.575, 7.707, 19.65], [10.222, 7.694, 21.948], [10.218, 4.194, 21.943], [1.134, 9.438, 21.465], [7.634, 5.943, 23.046], [2.022, 7.083, 15.596], [4.093, 0.569, 17.791], [3.535, 7.701, 23.476], [1.373, 2.388, 19.464], [5.329, 0.945, 15.862], [10.469, 7.922, 19.686], [4.991, 2.533, 17.847], [6.382, 9.441, 21.461], [6.341, 7.695, 23.419], [4.055, 4.334, 17.699], [10.524, 4.124, 19.812], [6.337, 4.197, 23.417], [2.383, 5.95, 23.048], [5.137, 0.768, 19.667], [1.13, 2.443, 21.461], [2.524, 3.986, 19.147], [9.2, 4.63, 18.32], [6.381, 5.944, 21.46], [5.25, 9.294, 13.085], [1.131, 5.943, 21.463], [0.355, 2.264, 17.664], [2.638, 1.513, 16.552], [3.529, 0.7, 23.467], [9.103, 2.442, 21.653], [2.908, 9.334, 17.778], [1.092, 7.694, 23.424], [1.088, 0.699, 23.418], [7.935, 1.494, 18.885], [6.429, 5.86, 19.381], [5.268, 7.531, 19.793], [10.219, 0.693, 21.943], [10.117, 9.947, 14.425], [7.737, 6.699, 13.728], [9.553, 6.129, 13.465], [1.979, 4.061, 16.414], [1.074, 1.136, 13.131], [8.76, 2.837, 14.995], [5.887, 7.429, 13.482], [8.339, 1.126, 16.263], [6.835, 3.205, 14.47], [8.562, 9.423, 12.286], [8.001, 2.851, 11.778], [0.415, 2.284, 15.101], [5.05, 2.48, 14.543], [4.368, 4.099, 15.681], [8.858, 4.019, 16.556], [3.714, 4.85, 11.672], [2.853, 5.458, 14.963], [0.877, 8.671, 15.439], [2.195, 9.402, 13.952], [2.95, 6.102, 17.811], [9.781, 7.509, 15.861], [8.216, 9.417, 17.714]]}, "run_times": ["melt and quench of 2 cells with the learned potential PET-MAD, 64 runs (166 atoms): 2,000 to 5,212 s each on 4 vCPUs (AMD EPYC, Intel Xeon).", "r²SCAN relaxation, 128 runs (166 atoms): 101 to 847 s each on 16 vCPUs (AMD EPYC, Intel Xeon).", "HSE06 single point, 4 runs (166 atoms): 490 to 643 s each on 16 vCPUs (AMD EPYC)."]}